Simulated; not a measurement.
{"series": "Knocking Cu, kicked with one shared ligand, off bare Cu(111), along the normal, after a modification (added I)", "what_changes": "the coverage, and with it the site", "about": "These values are gathered from the members' own records, and the series may have further members that aren't given here. A pair of members is compared in the methods that have both. The methods disagree on it if two put it in opposite orders, each by more than any stated margin, and it's otherwise too close to tell if one is within that margin. Signs are counted likewise. A percentage is null where the mean size is within the margin. Agreement between methods doesn't show that they're right.", "quantities": [{"quantity": "the least kick that takes it off, in eV", "methods_and_checks": ["Molecular dynamics in r²SCAN in VASP, on few k-points, with each threshold found to within 3%. Where surfaces are compared, each has one site, chosen for its few bonds to the host, and beside a foreign atom if any is. It needn't be the easiest site. A group's atoms all get the same velocity, and the threshold for a recoil of just one of them could be quite different. A sample was searched again in other functionals. Three thresholds in r²SCAN were checked against electron-beam damage. A threshold's largest part is the energy to free an atom, which was checked by 24 elements' cohesive energies, without zero-point or spin–orbit terms. In r²SCAN those are a mean of 0.36 eV (6%) off, and the differences between elements 0.51 eV (25%), of which 94% have the right sign. The three thresholds meet the marks that were set beforehand, but those differences miss theirs, of 20%, so a comparison between elemental solids is rough."], "members": [{"member": "1 in the cell, or 1.5 per nm²: CuI from atom 53, with 11 bonds to Cu", "r²SCAN": 5.2}, {"member": "3 in the cell, or 4.6 per nm²: CuI from atom 49, with 11 bonds to Cu", "r²SCAN": 5.97}, {"member": "4 in the cell, or 6.1 per nm²: CuI from atom 48, with 11 bonds to Cu", "r²SCAN": 5.85}]}, {"quantity": "the frozen removal energy, in eV", "methods_and_checks": ["In VASP, on few k-points. The energy to take the kicked atoms far away with every atom frozen, theirs and the slab's, as single points on the r²SCAN structure. The slab and the free atoms are each neutral, and each the lowest that a few starting spins led to. The other methods start from r²SCAN's electronic states, and only rVV10 has long-range dispersion. Nothing relaxes, so it's more than a desorption energy. It can't be measured."], "members": [{"member": "1 in the cell, or 1.5 per nm²: CuI from atom 53, with 11 bonds to Cu", "r²SCAN": 4.84, "r²SCAN+rVV10": 5.32, "PBEsol": 5.12, "RPBE": 3.27}, {"member": "3 in the cell, or 4.6 per nm²: CuI from atom 49, with 11 bonds to Cu", "r²SCAN": 4.71, "r²SCAN+rVV10": 5.27, "PBEsol": 5.01, "RPBE": 3.01}, {"member": "4 in the cell, or 6.1 per nm²: CuI from atom 48, with 11 bonds to Cu", "r²SCAN": 4.64, "r²SCAN+rVV10": 5.23, "PBEsol": 4.95, "RPBE": 2.88}], "agreement": {"margin": 0.1, "all methods": {"on_each_member's_sign": {"agree": 3, "disagree": 0}, "on_each_pair's_order": {"agree": 0, "disagree": 0, "too_close_to_tell": 3}}, "r²SCAN+rVV10 against r²SCAN": {"on_each_member's_sign": {"agree": 3, "disagree": 0}, "on_each_pair's_order": {"agree": 0, "disagree": 0, "too_close_to_tell": 3}, "mean_difference": 0.543, "mean_absolute_difference_as_percent_of_the_mean_size": 11.5, "mean_absolute_difference_in_changes_between_members_as_percent_of_their_mean_size": 55.0}, "PBEsol against r²SCAN": {"on_each_member's_sign": {"agree": 3, "disagree": 0}, "on_each_pair's_order": {"agree": 2, "disagree": 0, "too_close_to_tell": 1}, "mean_difference": 0.297, "mean_absolute_difference_as_percent_of_the_mean_size": 6.3, "mean_absolute_difference_in_changes_between_members_as_percent_of_their_mean_size": 15.0}, "RPBE against r²SCAN": {"on_each_member's_sign": {"agree": 3, "disagree": 0}, "on_each_pair's_order": {"agree": 2, "disagree": 0, "too_close_to_tell": 1}, "mean_difference": -1.68, "mean_absolute_difference_as_percent_of_the_mean_size": 35.4, "mean_absolute_difference_in_changes_between_members_as_percent_of_their_mean_size": 95.0}}}]}